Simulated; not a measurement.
{"material": "P6₃/mmc La(0001) on I4₁md NbP(103)", "family": "joints between two conductors", "design": {"substrate": "NbP", "film": "La", "fit": 1}, "method": "One abrupt interface between two stoichiometric slabs in vacuum, at 0 K, with the film strained to the substrate. Indices are on the axes of each space group's standard setting. Each crystal was relaxed beforehand in r²SCAN+rVV10 in VASP. The learned potential PET-MAD ranked its faces and endings, and with D3 chose the arrangement, and but for magnetic metals and some other magnets set the film's thinning and inner displacements and each slab's far face, which DFT holds as they are. r²SCAN+rVV10 in our DFT code (PAW, 480 eV, dipole correction) relaxed up to 6 Å on each side of the interface, and the same atoms of each slab alone, for up to three pairs of endings. The values are those of the pair with the highest work of separation less the cost of its two cuts, which is the potential's less what the bare slabs gain in DFT.", "check_against_measurements": {"summary": "The works were compared with published values for 30 pairs. The 6 pairs of solid elements, whose values rest on estimated surface energies, were 0.27 J/m² off (root mean square), but the 24 of a metal on a carbide, nitride or boride, mostly measured as liquid drops and then raised by 28% (the median by which the solid metals' calculated surface energies exceed their liquids' measured surface tensions), were 1.3 J/m² too high on average, and their differences hardly beat predicting none (1.15 against 1.26 J/m²). The work functions of 41 faces, nearly all of elements, were 0.31 eV off, and 0.11 eV too low on average. Works between other compounds, and the distance, are unchecked. About a fifth of the library was added after this comparison: most of its magnets, ordered alloys and semimetals, every crystal of over 24 atoms, and those with Pr, Nd or a noble gas.", "properties": {"work of separation": {"bar": "missed, with an error in a change of 1.18 J/m², against a bar of 0.45 and 1.44 for predicting no change", "least_change_taken_as_resolved": "1.45 J/m²"}, "contact potential": {"bar": "missed, with an error in a change of 0.41 eV, against a bar of 0.30 and 0.82 for predicting no change", "least_change_taken_as_resolved": "0.45 eV"}}}, "warnings": ["Nothing tests how far the two crystals would react in time, or whether this interface could be grown. Other faces, endings or oxygen contents can give very different values."], "caution": "Some of these results are doubtful; see the notes after them.", "substrate": {"formula": "NbP", "space_group": "I4_1md", "lattice_lengths_A": [3.334, 3.334, 11.399], "face": "(103)", "cells_in_the_ending": 1, "outer_planes_before_relaxing": "P, NbP at 0.6 Å, Nb at 1.3 Å, P at 2.5 Å", "on_the_relaxed_bare_face": "each element's outermost atom lies at a depth of 0.0 Å for P and 0.7 Å for Nb", "bare_work_function_eV": 4.99}, "film": {"formula": "La", "space_group": "P6_3/mmc", "lattice_lengths_A": [3.75, 3.75, 11.956], "face": "(0001)", "cells_in_the_ending": 1, "outer_planes_before_relaxing": "La, La at 3.0 Å", "note": "The lattice lengths are the unstrained crystal's, and the bare levels the strained film's.", "bare_work_function_eV": 3.37}, "fit": "6 cells of La(0001) on 3 of NbP(103), with [1-210] along [3-1-1], in 75.8 Å² and 84 atoms; the film is strained by +3.8% and +0.0% in the plane and −1.9% along its normal", "values": {"work_of_separation_J_per_m2": 2.95, "shortest_distance_across_A": 2.81, "contact_potential_eV": -1.62}, "standard_errors": {}, "definitions": {"work_of_separation_J_per_m2": "The energy to part the interface into two relaxed slabs, with the film still strained.", "shortest_distance_across_A": "The shortest distance between an atom of the substrate and one of the film.", "contact_potential_eV": "The film's work function less the substrate's, on the bare faces that join."}, "search": ["the learned potential PET-MAD, with D3's dispersion, relaxed 32 placings, and has a work of separation of 2.95 J/m² for this one", "NbP ends, before relaxing and in one cell of its face, in P, NbP at 0.6 Å, Nb at 1.3 Å, P at 2.5 Å", "La ends, before relaxing and in one cell of its face, in La, La at 3.0 Å"], "other_endings": [], "bonding": "shortest distance across 2.81 Å (La–P, the film's atom first); contacts within 1.17 times their covalent radii and 0.7 Å of both atoms' shortest: La–P 21.1 per nm² at 2.81–3.52 Å, La–Nb 9.2 per nm² at 2.97–3.42 Å", "structure": {"cell_A": [[1.667, 7.583, 0.0], [-10.003, 0.0, 0.0], [0.0, 0.0, 34.56]], "symbols": "Nb Nb P P Nb Nb P P Nb Nb P P Nb Nb P P Nb Nb P P Nb Nb P P Nb Nb P P Nb Nb P P Nb Nb P P Nb Nb P P Nb Nb P P Nb Nb P P Nb Nb P P Nb Nb P P Nb Nb P P La La La La La La La La La La La La La La La La La La La La La La La La", "substrate_atoms": 60, "positions_from_the_learned_potential_A": [[-5.0, 2.21, 6.63], [-5.0, 5.54, 7.03], [-6.67, 0.34, 6.54], [-6.67, 3.82, 7.4], [-5.0, 0.13, 8.63], [-5.0, 3.34, 9.33], [-5.0, 5.91, 9.4], [-6.67, 1.52, 9.98], [-6.67, 5.5, 11.23], [-5.0, 1.16, 11.86], [-5.0, 3.69, 11.87], [-5.0, 6.93, 12.51], [-6.66, 3.28, 13.72], [-6.67, 6.55, 14.41], [-4.96, 1.47, 14.36], [-5.01, 4.73, 14.94], [-6.66, 1.08, 16.12], [-6.71, 4.28, 16.69], [-6.61, 6.83, 17.04], [-5.02, 2.59, 17.51], [-1.67, 2.21, 6.63], [-1.67, 5.54, 7.03], [-3.33, 0.34, 6.54], [-3.33, 3.82, 7.4], [-1.67, 0.13, 8.63], [-1.67, 3.34, 9.33], [-1.67, 5.91, 9.4], [-3.34, 1.52, 9.98], [-3.33, 5.5, 11.23], [-1.67, 1.16, 11.86], [-1.67, 3.69, 11.87], [-1.67, 6.93, 12.5], [-3.33, 3.29, 13.72], [-3.34, 6.54, 14.4], [-1.68, 1.48, 14.4], [-1.67, 4.73, 14.96], [-3.35, 1.08, 16.29], [-3.35, 4.29, 16.73], [-3.42, 6.83, 16.98], [-1.59, 2.65, 17.58], [-8.33, 2.21, 6.63], [-8.33, 5.54, 7.03], [0.0, 0.34, 6.54], [0.0, 3.82, 7.4], [-8.34, 0.13, 8.63], [-8.33, 3.34, 9.33], [-8.34, 5.91, 9.4], [-0.0, 1.52, 9.98], [-0.0, 5.5, 11.23], [-8.34, 1.16, 11.86], [-8.34, 3.69, 11.87], [-8.33, 6.93, 12.5], [-0.01, 3.29, 13.72], [-0.01, 6.54, 14.38], [-8.37, 1.48, 14.35], [-8.34, 4.74, 14.9], [0.0, 1.07, 16.25], [0.06, 4.32, 16.71], [-0.06, 6.84, 16.91], [-8.3, 2.52, 17.42], [-1.28, 2.53, 28.02], [0.2, 4.2, 25.29], [-1.11, 2.39, 22.43], [-1.82, 5.7, 19.16], [-4.9, 1.27, 28.02], [-3.41, 2.93, 25.29], [-4.75, 1.17, 22.44], [-5.49, 4.86, 19.41], [-8.51, 0.01, 28.02], [-7.02, 1.67, 25.29], [-6.64, 7.5, 22.35], [0.44, 3.1, 19.88], [-0.45, 6.32, 28.02], [-0.63, 0.4, 25.29], [-0.21, 6.25, 22.43], [-3.22, 2.07, 19.85], [-4.06, 5.06, 28.02], [-2.57, 6.72, 25.29], [-3.81, 5.02, 22.37], [-6.59, 0.84, 19.24], [-7.68, 3.8, 28.02], [-6.19, 5.46, 25.29], [-7.39, 3.68, 22.35], [1.49, 6.82, 19.3]], "relaxed_positions_A": [[-5.0, 2.21, 6.63], [-5.0, 5.54, 7.03], [-6.67, 0.34, 6.54], [-6.67, 3.82, 7.4], [-5.0, 0.13, 8.63], [-5.0, 3.34, 9.33], [-5.0, 5.91, 9.4], [-6.67, 1.52, 9.98], [-6.67, 5.5, 11.23], [-5.0, 1.16, 11.86], [-5.0, 3.69, 11.87], [-5.0, 6.93, 12.51], [-6.66, 3.29, 13.73], [-6.66, 6.55, 14.41], [-4.95, 1.48, 14.39], [-5.01, 4.74, 14.96], [-6.66, 1.11, 16.17], [-6.7, 4.31, 16.76], [-6.66, 6.89, 17.03], [-4.98, 2.65, 17.55], [-1.67, 2.21, 6.63], [-1.67, 5.54, 7.03], [-3.33, 0.34, 6.54], [-3.33, 3.82, 7.4], [-1.67, 0.13, 8.63], [-1.67, 3.34, 9.33], [-1.67, 5.91, 9.4], [-3.34, 1.52, 9.98], [-3.33, 5.5, 11.23], [-1.67, 1.16, 11.86], [-1.67, 3.69, 11.87], [-1.67, 6.93, 12.5], [-3.33, 3.3, 13.73], [-3.34, 6.55, 14.41], [-1.7, 1.49, 14.41], [-1.66, 4.74, 14.96], [-3.34, 1.09, 16.35], [-3.32, 4.31, 16.76], [-3.42, 6.86, 17.03], [-1.58, 2.66, 17.68], [-8.33, 2.21, 6.63], [-8.33, 5.54, 7.03], [0.0, 0.34, 6.54], [0.0, 3.82, 7.4], [-8.34, 0.13, 8.63], [-8.33, 3.34, 9.33], [-8.34, 5.91, 9.4], [-0.0, 1.52, 9.98], [0.0, 5.5, 11.23], [-8.34, 1.16, 11.86], [-8.34, 3.69, 11.87], [-8.33, 6.94, 12.5], [-0.01, 3.29, 13.73], [-0.0, 6.55, 14.37], [-8.35, 1.48, 14.36], [-8.33, 4.74, 14.93], [-0.01, 1.11, 16.24], [0.03, 4.33, 16.75], [-0.06, 6.85, 16.87], [-8.31, 2.52, 17.46], [-2.51, 2.34, 28.33], [-1.02, 4.0, 25.6], [-0.64, 1.82, 22.62], [-1.77, 5.9, 19.2], [-6.12, 1.08, 28.33], [-4.63, 2.74, 25.6], [-4.28, 0.39, 22.56], [-5.41, 5.23, 19.27], [-9.73, -0.19, 28.33], [-8.24, 1.48, 25.6], [-6.28, 7.04, 22.57], [0.66, 3.5, 19.88], [-1.67, 6.13, 28.33], [-1.85, 0.21, 25.6], [0.17, 5.83, 22.54], [-3.28, 2.42, 19.98], [-5.28, 4.87, 28.33], [-3.8, 6.53, 25.6], [-3.43, 4.54, 22.55], [-6.52, 1.05, 19.35], [-8.9, 3.6, 28.33], [-7.41, 5.27, 25.6], [-6.98, 3.13, 22.6], [1.37, 7.37, 19.26]], "largest_force_eV_per_A": 0.069}, "notes_on_the_results": {"warnings": ["The joined cell has rearranged, moving an atom of La in La by 2.6 Å, and another search could end elsewhere.", "Alone, the slab of La has rearranged, moving an atom of La by 1.7 Å. Its bare levels are that slab's, and the work is measured against it.", "In the joined cell, through much of the slab of La, some distances between neighbours have changed by about 0.3 Å beyond any strain, so it may no longer have the structure that is named."]}, "run_times": ["structure search with the learned potential PET-MAD and D3 (84 atoms): 163 s on 16 vCPUs (AMD EPYC).", "r²SCAN+rVV10 relaxation of a slab in our DFT code, 3 runs (24 to 84 atoms): 523 to 1,750 s each on 16 vCPUs (AMD EPYC).", "r²SCAN+rVV10 single point of a slab in our DFT code, 2 runs (24 to 84 atoms): 96 to 359 s each on 16 vCPUs (AMD EPYC).", "r²SCAN+rVV10 relaxation of a slab in our DFT code (60 atoms): 48 s on 16 vCPUs (AMD EPYC).", "r²SCAN+rVV10 single point of a slab in our DFT code (60 atoms): 58 s on 16 vCPUs (Intel Xeon)."]}